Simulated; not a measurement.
{"formula": "Y6TeSe5", "space_group": "C2/m", "property": "orbital make-up of the electronic states", "method": {"name": "r²SCAN+rVV10, with Löwdin's projections of the states", "program": "our DFT code", "known_error": "In our tests on 61 crystals, our DFT code and VASP agreed within 0.05 eV on a centre and 1 point on a share nine times in ten, but another choice of orbitals often changes a share by 10 to 60% of itself, and typically moves a centre by 0.1 eV, or by 0.3 for an early metal's d and 0.7 for a metal's p."}, "notes": ["Our DFT code projects the states on free atoms' orbitals, made orthogonal by Löwdin's method, and our own script averages over energy, so counts and shares are approximate.", "A shell's centre is the mean energy of the middle 80% of its filled states, over all its element's atoms, and its marks are the means around their 10% and 90% points. Its count includes its share of the bonds, so a formally empty shell has one too.", "Energies are from the Fermi level, and states are counted down to −17 eV. A shell may have gaps between its marks, so its centre is a mean and needn't be a level. Weight in a distant band can pull a mark far out, and the centre too.", "Densities of states are of both spins, and are converged to about 5%, except beside narrow peaks and in dips. Those at the Fermi level are averaged over about 0.1 eV, so beside a steep edge they take in its tail.", "The rest of the states lies in shells that aren't named, such as most elements' outer s, or in no orbital, as between the atoms. Most metals' empty p shells aren't projected on, so their neighbours' counts and shares take in part of that weight.", "The d shell of Y is wide enough to take in part of the neighbours' states, so its weight in the filled states and at the Fermi level can be too high.", "These states are calculated without spin–orbit coupling, which would split Se 4p and Te 5p."], "values": {"filled_shells": {"Y 4d": {"electrons_per_atom": 2.2, "centre_eV": null, "lower_mark_eV": null, "upper_mark_eV": -0.3}, "Te 5s": {"electrons_per_atom": 1.6, "centre_eV": -13.02, "lower_mark_eV": -13.1, "upper_mark_eV": -12.7}, "Te 5p": {"electrons_per_atom": 4.6, "centre_eV": -4.55, "lower_mark_eV": -6.2, "upper_mark_eV": -3.7}, "Se 4p": {"electrons_per_atom": 4.6, "centre_eV": -5.3, "lower_mark_eV": -6.4, "upper_mark_eV": -4.2}}, "states_at_the_fermi_level_per_eV_per_atom": 0.42, "mean_states_per_eV_per_atom_in_ranges_from_the_fermi_level": {"−1.5 to 0 eV": 0.3, "−0.3 to 0 eV": 0.4, "0 to 0.3 eV": 0.5, "0 to 1.5 eV": 0.69}, "shares_at_the_fermi_level_percent": {"Y 4d": 84, "Se 4p": 6, "Te 5p": 2, "the rest": 8}, "states_at_the_fermi_level_per_eV_per_atom_of_its_element": {"Y 4d": 0.7, "Te 5s": 0.006, "Te 5p": 0.08, "Se 4p": 0.063}}, "structure": {"cell": {"a": 7.129, "b": 12.326, "c": 7.12, "beta": 109.57}, "sites": [["Y", "4i", 0.2608, 0, 0.7371], ["Y", "8j", 0.2361, 0.3264, 0.7287], ["Te", "2a", 0, 0, 0], ["Se", "2d", 0, 0.5, 0.5], ["Se", "4g", 0, 0.3316, 0], ["Se", "4h", 0, 0.1591, 0.5]], "relaxed_in": "r²SCAN+rVV10", "starting_structure": "a calculated one from the Alexandria database"}, "ground_state": {"method": "r²SCAN+rVV10", "program": "our DFT code", "energy_above_hull_meV_per_atom": 28, "magnetic_order": "none"}, "notes_on_the_results": {"notes": ["Part of Y 4d lies far down, among the s bands, which pull its lower mark down to −10.5 eV, and can pull its centre too, which comes out at −3.71 eV, so neither is given as a value.", "Within 1.5 eV of the Fermi level the density of states, per eV and atom and averaged over about 0.1 eV, is highest (1.00) at the upper end of that range. Within 1.5 eV of the Fermi level it is lowest (0.14) at the lower end of that range."]}, "run_times": {"this_property": ["Our DFT code, r²SCAN+rVV10 single point with density of states (12 atoms, 6×6×6 k-mesh, 1,210-point k-mesh for the density of states): 70 s on 16 vCPUs (AMD EPYC)."]}}